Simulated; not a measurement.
{"formula": "NaZnPO4", "space_group": "P2_1/c", "property": "point defect", "of": {"defect": "N on O's site", "site": ["O", "4e", 0.3055, 0.6441, 0.087]}, "method": {"name": "r²SCAN supercell at one k-point, searched from several starting structures in PBEsol, relaxed in VASP, given its energies by single points in our DFT code, corrected for its size, and set against HSE06's band edges", "program": "VASP 6.6.1 for the supercells' structures, with our DFT code for their energies, our DFT code for the band edges and the permittivity, and pydefect 0.10.1 for the correction", "known_error": "Twenty-four acceptors' levels were 0.26 eV from measured ones on average, and mostly too deep; formation energies were 0.5 eV off for Schottky and Frenkel pairs, nearly all in halides, and a like calculation of neutral oxygen vacancies was 0.8 eV off. All those tests but the oxygen vacancies' had VASP's energies for the supercells, and not our DFT code's. The cells weren't relaxed again in our DFT code, which would usually change the energies only slightly. A capture's relaxation and emission peak are more sensitive to that."}, "notes": ["Each charge's spin was chosen at a k-point that splits degenerate levels, and in PBEsol unless another came close there, so a higher one may be the true one. Only the nearest neighbours are listed, so longer bonds may be left out. HSE06 often makes so wide a gap too narrow, by a few tenths of an eV or, in the widest, by over 2 eV, so levels may lie further from one edge or both than is given, and one just inside the true gap may be missed. The edges' error also passes into the formation energies of charged states, and of those with a shallow or localised carrier.", "The remaining notes are on the crystal's structure and ground state.", "The gap in r²SCAN is typically 20 to 30% too narrow, by our tests."], "caution": "Some of these results are doubtful; see the notes after them.", "values": {"host_band_gap_eV": 5.87, "stable_charges": null, "transition_levels": [{"charges": "+1/0", "above_valence_band_eV": null, "below_conduction_band_eV": null}, {"charges": "0/-1", "above_valence_band_eV": 2.97, "below_conduction_band_eV": 2.9}], "formation_energy_with_fermi_level_at_valence_band_top_eV": {"+1": null, "0": 2.53, "-1": 5.5}, "formation_energy_with_fermi_level_in_mid_gap_eV": 2.53, "growth_for_these_energies": {"favours_the_defect": "most", "chemical_potentials_from_elements_at_0_K_eV": {"N": -1.03, "O": -3.42}, "in_equilibrium_with": ["N₂ gas at 1000 K and 1 bar", "solid Na₄Zn(PO₄)₂ from OQMD", "solid Zn₃P₂ from the Materials Project"]}, "unpaired_electrons": {"+1": null, "0": 1, "-1": 0}, "capture_of_a_carrier": {"charge_before": -1, "captures": "hole", "zero_phonon_line_eV": 2.97, "relaxation_energy_eV": 1.21, "mean_phonon_energy_meV": 74, "huang_rhys_factor": null, "classical_barrier_to_nonradiative_capture_eV": null, "emission_peak_if_radiative_eV": 1.76, "emission_width_at_300_K_eV": 0.74}}, "structure": {"cell": {"a": 5.201, "b": 9.957, "c": 8.991, "beta": 124.95}, "sites": [["Na", "4e", 0.2007, 0.1164, 0.4841], ["Zn", "4e", 0.3019, 0.6699, 0.5068], ["P", "4e", 0.4202, 0.0983, 0.2195], ["O", "4e", 0.1126, 0.1265, 0.202], ["O", "4e", 0.3055, 0.6441, 0.087], ["O", "4e", 0.4164, 0.1745, 0.0701], ["O", "4e", 0.4724, 0.553, 0.714]], "relaxed_in": "r²SCAN", "starting_structure": "a calculated one from the Materials Project"}, "ground_state": {"method": "r²SCAN", "program": "our DFT code", "energy_above_hull_meV_per_atom": 0, "magnetic_order": "none"}, "notes_on_the_results": {"notes": ["Charges from +1 to −1 were calculated, in a supercell of 112 atoms whose images lie 12.4 Å apart. There, at one mean-value k-point, away from Γ, VASP relaxed twelve defect structures with PBEsol, and then, with r²SCAN, the best at each charge that the defect held. A relaxation stops, often at its first step in the second functional, once it is predicted to gain under 4 meV more in the first or 8 meV in the second, and that gain is counted. One that runs out of steps may have up to 50 meV left. The size correction (after Kumagai and Oba) uses a static permittivity of 4.7 to 5.8 by axis. Of three sites it is on the one that is lowest at a charge of −1, by 0.21 and 0.21 eV in PBEsol. Its other charges were started only there, and on another site its levels may differ. Of the four sites that O has, only three were calculated.", "Aligned by the mean electrostatic potential, HSE06's valence-band top lies 0.89 eV below r²SCAN's, and its conduction-band bottom 0.39 eV above r²SCAN's, whose gap is 4.58 eV with the supercell's settings. Unless it is said below, a deep level stays put while those edges move, so its depth changes by that edge's shift.", "The formation energies and levels are from single points in our DFT code with r²SCAN, at the same k-point, on the structures that VASP relaxed: the perfect cell's and the defect's at charges of +1, 0 and −1. The elements' energies are our DFT code's too, as the chemical potentials are. The structures, the spins, the orbitals that decide which states count and the relaxation that follows a capture are VASP's. So are r²SCAN's own gap and band edges above, and the energy by which the perfect crystal traps a carrier, which therefore compares only roughly with the energies here.", "At a charge of −1, it has 1 P at 1.57 Å, 1 Zn at 1.89 Å and 1 Na at 2.32 Å, where O had 1 P at 1.56 Å, 1 Zn at 1.98 Å and 1 Na at 2.34 Å. At a charge of 0, with one unpaired electron and 75% of the atoms' spin on one N, it has 1 P at 1.64 Å, 1 Zn at 1.95 Å and 1 Na at 2.39 Å, where O had 1 P at 1.56 Å, 1 Zn at 1.98 Å and 1 Na at 2.34 Å. At a charge of +1, with two unpaired electrons and 62% of the atoms' spin on one N, it has 1 P at 1.67 Å and 1 Zn at 2.00 Å, where O had 1 P at 1.56 Å, 1 Zn at 1.98 Å and 1 Na at 2.34 Å (of which 1 Na is now 2.58 Å away).", "At a charge of −1 the defect can capture a hole from the valence-band top, which frees 2.97 eV. The atoms then move, by 2.9 amu^½ Å in mass-weighted distance, and give 1.21 eV to phonons, so the emission peaks at 1.76 eV. Of that relaxation, 0.39 eV is the correction for the cell's size, mostly for the ions' polarisation beyond it. The motion and its forces are only those within the cell. By the forces that set off that motion, the phonons' mean energy is 74 meV. That makes the band 0.70 eV wide at half its height in the cold, and 0.74 eV at 300 K. The classical barrier to capture and the Huang–Rhys factor are too sensitive to the small forces that were left on the initial structure to be given. Any error in HSE06's gap passes into these energies. Stiff modes rule the phonons' mean energy, so a Huang–Rhys factor made from it would be a lower bound. The hole is taken from its band's edge, though by this method it first traps itself in this crystal, by 0.78 eV, which would lower the zero-phonon line by as much. In our tests in GaN, this method's emission peaks were 0.15 to 0.9 eV too low.", "This method gives each carrier all of its band edge's move from r²SCAN to HSE06, or none of it, though a carrier may really take a part. Carriers that several atoms near the defect share are given none, which may leave the calculated state too low at a charge of +1. So the energy at a charge of +1 turns on that, and isn't settled. That leaves the list of stable charges and the level (+1/0) unsettled.", "These numbers aren't settled, and are only for information. Counted from the valence-band top, the runs put the level (+1/0) at 1.00 eV.", "N₂ and O₂ are taken as no richer than at 1000 K and 1 bar, and all else is at 0 K. With the Fermi level less than 0.37 eV below the conduction-band bottom its energy is below zero, so it would form until it had pushed the Fermi level back.", "Another form of this crystal is 1 meV per atom lower, so this one may be unstable to a distortion that this supercell can't hold.", "With two or more holes, this defect may have a lower structure than the search found, since the atoms around it can then bond or move in more ways than were tried. So the values that this is likeliest to change aren't given, and the others are for the structures that were found."]}, "run_times": {"this_property": ["Our DFT code, r²SCAN single point (28 atoms, 24 k-points): 13 s on 4 vCPUs (AMD EPYC).", "Our DFT code, HSE06 single point with band energies (28 atoms, 12 k-points, bands at 2 k-points): 97 s on 16 vCPUs (AMD EPYC).", "Our DFT code, r²SCAN single point with band energies (28 atoms, 72 k-points, bands at 4 k-points): 10 s on 16 vCPUs (AMD EPYC).", "Our DFT code, r²SCAN DFPT Γ-point phonons, permittivity and Born charges with their ground state (28 atoms, 24 k-points, further k-points of its own for the field's response): 45 s on 16 vCPUs (AMD EPYC).", "pydefect, finite-size charge corrections, 12 runs: 2 to 3 s each on 4 vCPUs (AMD EPYC), summing to 25 s.", "Our DFT code, r²SCAN single point, 4 runs (112 atoms, 1 k-point): from 82 s to 3.3 min (spin-polarised) on 4 vCPUs (Intel Xeon), summing to 9.2 min.", "Its runs, timed or not, include those on the perfect crystal, and any on an element, but not those behind its hull of competing phases."]}}